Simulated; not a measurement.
{"material": "NiAl(110) on Ta-ended TaB₂(0001) (aluminium diboride structure)", "family": "metal films on borides", "design": {"metal": "NiAl(110)", "substrate": "TaB2(0001):Ta"}, "interface": "NiAl(110) on Ta-ended TaB₂(0001) (aluminium diboride structure)", "metal_structure": "caesium chloride", "model": "A clean film on a clean face, at 0 K. It is strained to a common cell with at least six of its atoms to a layer, and never to a smaller one or a multiple of that, even where the two lattices match, so it usually meets the face at many different sites. The work of adhesion is the work to part them, or twice the metal's surface energy if that is less. The contact angle follows from it by the Young–Dupré equation.", "method": "r²SCAN+rVV10 with PAW at 450 eV, in the DFT code. The learned potential PET-MAD searched for the face's reconstruction and the film's placing, and DFT relaxed the lowest that it found, with the ceramic's lower half held and the film's outer layers rigid. There is no dipole correction. Each material's crystal and surface energy, and an insulator's band edges, were calculated once beforehand, and aren't among this design's timed runs.", "check_against_measurements": {"summary": "The work of adhesion was compared with published wetting, mostly read at second hand (Samsonov 1973, Passerone 2006 and 2007, and others). Nearly all is of liquid drops, whose works were divided by 0.78, the median ratio of the liquids' measured tensions to the calculated surface energies. On 18 pairs, changes were 1.21 J/m² off, against 1.36 for predicting none. All 18 were calculated to wet fully, though 13 were measured at over 90°, perhaps on oxidised faces. Each value is then twice the metal's surface energy, whatever the substrate. With one disputed pair, Cu on TiB₂, the method is no better than predicting no change. The height is unchecked. Those pairs are all on TiB₂, ZrB₂ and HfB₂, so the other borides are unchecked, as are films of Sb, Bi and compounds.", "properties": {"work of adhesion": {"bar": "missed, with an error in a change of 1.21 J/m² where at most 0.45 was allowed, and 55% of signs right where 80% were needed", "least_change_taken_as_resolved": "1.3 J/m²"}}}, "warnings": ["The film is perfectly ordered, and none of its elements is let gather at a face. Its contact angle is only formal."], "work_of_adhesion_J_per_m2": 4.0, "work_to_part_J_per_m2": 4.44, "work_to_part_before_sides_relax_J_per_m2": 4.9, "work_to_part_by_PET_MAD_J_per_m2": 3.66, "contact_angle_degrees": 0, "metal_surface_energy_J_per_m2": 2.0, "ceramic_surface_energy_mean_of_both_faces_J_per_m2": 2.98, "first_layer_above_highest_ceramic_atom_angstrom": 2.11, "first_layer_to_nearest_ceramic_atom": {"Al–B": {"least_angstrom": 3.9, "mean_angstrom": 3.91}, "Al–Ta": {"least_angstrom": 2.75, "mean_angstrom": 2.76}, "Ni–B": {"least_angstrom": 3.83, "mean_angstrom": 4.11}, "Ni–Ta": {"least_angstrom": 2.44, "mean_angstrom": 2.52}}, "in_the_top_angstrom_of_a_cell_of_the_bare_face": "1 Ta", "area_angstrom2": 66.0, "film_principal_strains": [0.0184, -0.0646], "angle_as_laid_between_film_shortest_in_plane_bond_and_face_shortest_repeat_degrees": 27.0, "k_mesh": [5, 2, 1], "crystals": ["NiAl is indexed in Pm-3m, with a = 2.857 Å, as DFT relaxed it. It started from the Crystallography Open Database's entry 9008802, which PET-MAD relaxed first."], "structure_relaxed_by_PET_MAD": {"cell_angstrom": [[-0.0, 5.346, 0.0], [-12.345, 0.0, 0.0], [0.0, 0.0, 27.67]], "elements": ["B", "B", "B", "B", "B", "B", "B", "B", "B", "B", "B", "B", "B", "B", "B", "B", "Ta", "Ta", "Ta", "Ta", "Ta", "Ta", "Ta", "Ta", "B", "B", "B", "B", "B", "B", "B", "B", "B", "B", "B", "B", "B", "B", "B", "B", "Ta", "Ta", "Ta", "Ta", "Ta", "Ta", "Ta", "Ta", "B", "B", "B", "B", "B", "B", "B", "B", "B", "B", "B", "B", "B", "B", "B", "B", "Ta", "Ta", "Ta", "Ta", "Ta", "Ta", "Ta", "Ta", "Al", "Al", "Al", "Al", "Al", "Al", "Ni", "Ni", "Ni", "Ni", "Ni", "Ni", "Al", "Al", "Al", "Al", "Al", "Al", "Ni", "Ni", "Ni", "Ni", "Ni", "Ni", "Al", "Al", "Al", "Al", "Al", "Al", "Ni", "Ni", "Ni", "Ni", "Ni", "Ni", "Al", "Al", "Al", "Al", "Al", "Al", "Ni", "Ni", "Ni", "Ni", "Ni", "Ni"], "positions_angstrom": [[-9.259, 1.782, 5.5], [-10.802, 4.455, 5.5], [-6.173, 1.782, 5.5], [-7.716, 4.455, 5.5], [-3.087, 1.782, 5.5], [-4.63, 4.455, 5.5], [-0.0, 1.782, 5.5], [-1.544, 4.455, 5.5], [-7.715, 0.891, 5.5], [-9.258, 3.563, 5.5], [-4.629, 0.891, 5.5], [-6.172, 3.563, 5.5], [-1.543, 0.891, 5.5], [-3.086, 3.563, 5.5], [-10.802, 0.891, 5.5], [-12.345, 3.563, 5.5], [-9.259, 5.345, 7.149], [-10.802, 2.673, 7.149], [-6.172, 5.345, 7.149], [-7.716, 2.673, 7.149], [-3.086, 5.345, 7.149], [-4.629, 2.673, 7.149], [-0.0, 5.345, 7.149], [-1.543, 2.673, 7.149], [-9.259, 1.782, 8.772], [-10.802, 4.455, 8.772], [-6.172, 1.782, 8.772], [-7.716, 4.455, 8.772], [-3.086, 1.782, 8.772], [-4.629, 4.455, 8.772], [-0.0, 1.782, 8.772], [-1.543, 4.455, 8.772], [-7.716, 0.891, 8.772], [-9.259, 3.564, 8.772], [-4.629, 0.891, 8.772], [-6.172, 3.564, 8.772], [-1.543, 0.891, 8.772], [-3.086, 3.564, 8.772], [-10.802, 0.891, 8.772], [-0.0, 3.564, 8.772], [-9.258, 0.0, 10.422], [-10.803, 2.673, 10.413], [-6.167, 0.0, 10.429], [-7.713, 2.673, 10.415], [-3.086, -0.0, 10.403], [-4.624, 2.673, 10.435], [-0.003, 0.0, 10.429], [-1.546, 2.673, 10.435], [-9.259, 1.786, 12.058], [-10.806, 4.451, 12.077], [-6.18, 1.786, 12.091], [-7.71, 4.452, 12.078], [-3.085, 1.769, 12.101], [-4.613, 4.464, 12.093], [0.01, 1.787, 12.088], [-1.558, 4.465, 12.094], [-7.71, 0.898, 12.079], [-9.259, 3.563, 12.058], [-4.613, 0.885, 12.094], [-6.181, 3.564, 12.09], [-1.558, 0.885, 12.093], [-3.086, 3.579, 12.102], [-10.806, 0.899, 12.078], [-12.336, 3.563, 12.09], [-9.258, 0.0, 13.582], [-10.746, 2.675, 13.688], [-6.163, 0.002, 13.625], [-7.769, 2.676, 13.68], [-3.084, 0.003, 13.828], [-4.635, 2.674, 13.604], [-0.004, 0.003, 13.619], [-1.537, 2.673, 13.603], [-17.414, 6.63, 15.942], [-13.409, 6.633, 15.939], [-21.587, 6.747, 15.932], [-17.418, 9.403, 15.942], [-13.405, 9.4, 15.938], [-21.586, 9.288, 15.934], [-19.365, 8.013, 16.038], [-15.414, 8.017, 15.866], [-11.455, 8.014, 16.059], [-19.618, 5.343, 15.89], [-15.41, 5.341, 16.323], [-11.213, 5.342, 15.884], [-19.528, 6.667, 18.056], [-15.412, 6.722, 18.139], [-11.295, 6.665, 18.061], [-19.528, 9.363, 18.056], [-15.412, 9.308, 18.14], [-11.295, 9.364, 18.061], [-17.491, 8.015, 18.032], [-13.334, 8.015, 18.034], [-21.585, 8.014, 18.077], [-17.454, 5.342, 18.084], [-13.37, 5.342, 18.081], [-21.584, 5.342, 17.99], [-17.465, 6.678, 20.149], [-13.35, 6.678, 20.149], [-21.58, 6.678, 20.149], [-17.465, 9.351, 20.149], [-13.35, 9.351, 20.149], [-21.58, 9.351, 20.149], [-19.523, 8.014, 20.149], [-15.408, 8.014, 20.149], [-11.293, 8.014, 20.149], [-19.523, 5.341, 20.149], [-15.408, 5.341, 20.149], [-11.293, 5.341, 20.149], [-19.523, 6.678, 22.17], [-15.408, 6.678, 22.17], [-11.293, 6.678, 22.17], [-19.523, 9.351, 22.17], [-15.408, 9.351, 22.17], [-11.293, 9.351, 22.17], [-17.465, 8.014, 22.17], [-13.35, 8.014, 22.17], [-21.58, 8.014, 22.17], [-17.465, 5.341, 22.17], [-13.35, 5.341, 22.17], [-21.58, 5.341, 22.17]]}, "structure_relaxed_by_DFT": {"cell_angstrom": [[-0.0, 5.346, 0.0], [-12.345, 0.0, 0.0], [0.0, 0.0, 27.67]], "elements": ["B", "B", "B", "B", "B", "B", "B", "B", "B", "B", "B", "B", "B", "B", "B", "B", "Ta", "Ta", "Ta", "Ta", "Ta", "Ta", "Ta", "Ta", "B", "B", "B", "B", "B", "B", "B", "B", "B", "B", "B", "B", "B", "B", "B", "B", "Ta", "Ta", "Ta", "Ta", "Ta", "Ta", "Ta", "Ta", "B", "B", "B", "B", "B", "B", "B", "B", "B", "B", "B", "B", "B", "B", "B", "B", "Ta", "Ta", "Ta", "Ta", "Ta", "Ta", "Ta", "Ta", "Al", "Al", "Al", "Al", "Al", "Al", "Ni", "Ni", "Ni", "Ni", "Ni", "Ni", "Al", "Al", "Al", "Al", "Al", "Al", "Ni", "Ni", "Ni", "Ni", "Ni", "Ni", "Al", "Al", "Al", "Al", "Al", "Al", "Ni", "Ni", "Ni", "Ni", "Ni", "Ni", "Al", "Al", "Al", "Al", "Al", "Al", "Ni", "Ni", "Ni", "Ni", "Ni", "Ni"], "positions_angstrom": [[-9.259, 1.782, 5.5], [-10.802, 4.455, 5.5], [-6.173, 1.782, 5.5], [-7.716, 4.455, 5.5], [-3.087, 1.782, 5.5], [-4.63, 4.455, 5.5], [-0.0, 1.782, 5.5], [-1.544, 4.455, 5.5], [-7.715, 0.891, 5.5], [-9.258, 3.563, 5.5], [-4.629, 0.891, 5.5], [-6.172, 3.563, 5.5], [-1.543, 0.891, 5.5], [-3.086, 3.563, 5.5], [-10.802, 0.891, 5.5], [-12.345, 3.563, 5.5], [-9.259, 5.345, 7.149], [-10.802, 2.673, 7.149], [-6.172, 5.345, 7.149], [-7.716, 2.673, 7.149], [-3.086, 5.345, 7.149], [-4.629, 2.673, 7.149], [0.0, 5.345, 7.149], [-1.543, 2.673, 7.149], [-9.259, 1.782, 8.772], [-10.802, 4.455, 8.772], [-6.172, 1.782, 8.772], [-7.716, 4.455, 8.772], [-3.086, 1.782, 8.772], [-4.629, 4.455, 8.772], [0.0, 1.782, 8.772], [-1.543, 4.455, 8.772], [-7.716, 0.891, 8.772], [-9.259, 3.564, 8.772], [-4.629, 0.891, 8.772], [-6.172, 3.564, 8.772], [-1.543, 0.891, 8.772], [-3.086, 3.564, 8.772], [-10.802, 0.891, 8.772], [0.0, 3.564, 8.772], [-9.258, -0.0, 10.419], [-10.799, 2.673, 10.41], [-6.172, -0.0, 10.416], [-7.718, 2.673, 10.411], [-3.086, 0.0, 10.4], [-4.63, 2.673, 10.418], [0.001, -0.0, 10.415], [-1.543, 2.673, 10.417], [-9.259, 1.788, 12.068], [-10.804, 4.448, 12.085], [-6.176, 1.782, 12.09], [-7.712, 4.449, 12.086], [-3.086, 1.77, 12.09], [-4.616, 4.463, 12.08], [0.005, 1.783, 12.088], [-1.556, 4.463, 12.079], [-7.712, 0.897, 12.087], [-9.259, 3.557, 12.068], [-4.616, 0.882, 12.08], [-6.176, 3.563, 12.09], [-1.556, 0.882, 12.078], [-3.086, 3.575, 12.09], [-10.805, 0.898, 12.086], [-12.34, 3.563, 12.088], [-9.259, -0.0, 13.586], [-10.754, 2.673, 13.729], [-6.147, 0.0, 13.628], [-7.764, 2.673, 13.717], [-3.084, 0.001, 13.865], [-4.627, 2.673, 13.591], [-0.02, -0.0, 13.62], [-1.544, 2.673, 13.589], [-17.428, 6.637, 15.948], [-13.39, 6.641, 15.943], [-21.585, 6.741, 15.953], [-17.43, 9.397, 15.948], [-13.388, 9.393, 15.944], [-21.585, 9.291, 15.953], [-19.39, 8.015, 16.075], [-15.413, 8.018, 15.816], [-11.422, 8.015, 16.102], [-19.626, 5.343, 15.891], [-15.407, 5.343, 16.304], [-11.202, 5.343, 15.88], [-19.527, 6.665, 18.06], [-15.411, 6.721, 18.127], [-11.295, 6.661, 18.066], [-19.527, 9.366, 18.059], [-15.411, 9.31, 18.127], [-11.294, 9.37, 18.065], [-17.491, 8.016, 18.036], [-13.33, 8.016, 18.039], [-21.585, 8.015, 18.093], [-17.45, 5.343, 18.092], [-13.373, 5.343, 18.089], [-21.582, 5.343, 18.001], [-17.467, 6.679, 20.159], [-13.352, 6.679, 20.159], [-21.582, 6.679, 20.159], [-17.467, 9.352, 20.159], [-13.352, 9.352, 20.159], [-21.582, 9.352, 20.159], [-19.524, 8.015, 20.159], [-15.409, 8.015, 20.159], [-11.294, 8.015, 20.159], [-19.524, 5.343, 20.159], [-15.409, 5.343, 20.159], [-11.294, 5.343, 20.159], [-19.524, 6.679, 22.18], [-15.409, 6.679, 22.18], [-11.294, 6.679, 22.18], [-19.524, 9.352, 22.18], [-15.409, 9.352, 22.18], [-11.294, 9.352, 22.18], [-17.467, 8.015, 22.18], [-13.352, 8.015, 22.18], [-21.582, 8.015, 22.18], [-17.467, 5.343, 22.18], [-13.352, 5.343, 22.18], [-21.582, 5.343, 22.18]]}, "work_of_adhesion_is_capped": "The calculated work to part is larger than the metal's own work of cohesion, so the work of adhesion is the latter. The work to part is the interface's, and a margin of under about 0.1 J/m² doesn't settle which would break first.", "notes_on_the_results": {"warnings": ["The ceramic's highest atom, from which the height is taken, is one Ta that stands 0.27 Å higher than the top of the bare face. It needn't have risen alone."]}, "run_times": ["search of a film's placings with PET-MAD (120 atoms): 48 s on 16 vCPUs (AMD EPYC).", "r²SCAN+rVV10 relaxation of a slab, 5 runs (48 to 120 atoms): 35 to 140 s each on 16 vCPUs (AMD EPYC)."]}